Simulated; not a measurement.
{"series": "Co on Ba's site in different crystals", "what_changes": "the host, in order of its band gap", "about": "These values are gathered from the members' own records, and the series may have further members that aren't given here. A pair of members is compared in the methods that have both. The methods disagree on it if two put it in opposite orders, each by more than any stated margin, and it's otherwise too close to tell if one is within that margin. Signs are counted likewise. A percentage is null where the mean size is within the margin. Agreement between methods doesn't show that they're right.", "quantities": [{"quantity": "the donor level, at which it stops being positive, in eV below the conduction-band bottom", "methods_and_checks": ["Each member is one guest atom in a supercell at one k-point, corrected for the cell's size, and usually by a larger cell in r²SCAN, which in narrow gaps has four. With VASP its structures were searched for in PBEsol and relaxed in r²SCAN, with rVV10 where that is named. The hybrids HSE06 and DD-RSH-CAM, in our DFT code, start mainly from those and from each other's, and r²SCAN's levels are set against HSE06's band edges, so the three aren't independent. Spin–orbit coupling is left out. Where an element has several sites, members may be on different ones. A value that isn't settled is left out, and the members' own records have further doubts. On 104 measured levels r²SCAN was 14% of the gap off on average, which passed our mark. It missed on 3d metals on a site and in Ge. On 105 measured levels HSE06 was 13% of the gap off on average, which passed our mark. It missed on 3d metals on a site, on interstitials and in Ge. On 98 measured levels DD-RSH-CAM was 16% of the gap off on average, which passed our mark. It missed on 3d metals on a site, on interstitials, in Ge, on single acceptors, on interstitial hydrogen and on 3d metals. The tests of the method as it's run here weren't blind: the calculation, and our rules for which values count, were refined after results on those cases had been seen, though nothing was fitted to them. In earlier blind tests against measurement, all three passed our mark on hydrogen and missed it on single donors, and r²SCAN passed it on 3d metals and missed it on single acceptors. A level in the gap is never negative, so the tally of signs says nothing here."], "members": [{"member": "BaTiO3 (P4mm)", "note": "The host is probably unstable at 0 K. It has no larger supercell.", "r²SCAN": 1.42, "HSE06": 1.76, "DD-RSH-CAM": 2.82}, {"member": "BaTiO3 (R3m)", "note": "It has no larger supercell. It was also given starting structures that our other runs suggested, which other members may have lacked.", "r²SCAN": 1.85, "HSE06": 2.37, "DD-RSH-CAM": 3.44}], "agreement": {"margin": 0.05, "all methods": {"on_each_member's_sign": {"agree": 2, "disagree": 0}, "on_each_pair's_order": {"agree": 1, "disagree": 0}}, "HSE06 against r²SCAN": {"on_each_member's_sign": {"agree": 2, "disagree": 0}, "on_each_pair's_order": {"agree": 1, "disagree": 0}, "mean_difference": 0.43, "mean_absolute_difference_as_percent_of_the_mean_size": 26.3, "mean_absolute_difference_in_changes_between_members_as_percent_of_their_mean_size": 41.9}, "DD-RSH-CAM against r²SCAN": {"on_each_member's_sign": {"agree": 2, "disagree": 0}, "on_each_pair's_order": {"agree": 1, "disagree": 0}, "mean_difference": 1.49, "mean_absolute_difference_as_percent_of_the_mean_size": 91.4, "mean_absolute_difference_in_changes_between_members_as_percent_of_their_mean_size": 44.2}}}, {"quantity": "the acceptor level, at which it turns negative, in eV above the valence-band top", "methods_and_checks": ["Each member is one guest atom in a supercell at one k-point, corrected for the cell's size, and usually by a larger cell in r²SCAN, which in narrow gaps has four. With VASP its structures were searched for in PBEsol and relaxed in r²SCAN, with rVV10 where that is named. The hybrids HSE06 and DD-RSH-CAM, in our DFT code, start mainly from those and from each other's, and r²SCAN's levels are set against HSE06's band edges, so the three aren't independent. Spin–orbit coupling is left out. Where an element has several sites, members may be on different ones. A value that isn't settled is left out, and the members' own records have further doubts. On 104 measured levels r²SCAN was 14% of the gap off on average, which passed our mark. It missed on 3d metals on a site and in Ge. On 105 measured levels HSE06 was 13% of the gap off on average, which passed our mark. It missed on 3d metals on a site, on interstitials and in Ge. On 98 measured levels DD-RSH-CAM was 16% of the gap off on average, which passed our mark. It missed on 3d metals on a site, on interstitials, in Ge, on single acceptors, on interstitial hydrogen and on 3d metals. The tests of the method as it's run here weren't blind: the calculation, and our rules for which values count, were refined after results on those cases had been seen, though nothing was fitted to them. In earlier blind tests against measurement, all three passed our mark on hydrogen and missed it on single donors, and r²SCAN passed it on 3d metals and missed it on single acceptors. A level in the gap is never negative, so the tally of signs says nothing here."], "members": [{"member": "BaTiO3 (P4mm)", "note": "None is counted, though there may be one, in r²SCAN. It isn't settled in HSE06. The host is probably unstable at 0 K. It has no larger supercell.", "DD-RSH-CAM": 3.73}, {"member": "BaTiO3 (R3m)", "note": "It has no larger supercell. It was also given starting structures that our other runs suggested, which other members may have lacked.", "r²SCAN": 3.4, "HSE06": 3.86, "DD-RSH-CAM": 4.51}]}, {"quantity": "formation energy from the elements at 0 K, with the Fermi level in mid-gap, in eV", "methods_and_checks": ["The guest comes from its element at 0 K, and any atom that it replaces returns to its own, so no compound limits their chemical potentials. The Fermi level is in the middle of HSE06's gap, and each method has its own lowest charge there. The elements have r²SCAN's structures and magnetic orders in each method, but for weak moments and moves worth under 0.05 eV, and any change that r²SCAN found in a larger supercell is added in each. Unless it's noted otherwise, the r²SCAN and rev-vdW-DF2 values are VASP's, shifted by our DFT code's difference from it on single points in r²SCAN. The HSE06 value comes from the same code and supercells as its levels, with no dispersion forces. The rev-vdW-DF2 value comes from single points in VASP on r²SCAN's structures and spins, at each charge within 0.5 eV of the lowest in r²SCAN. HSE06's and rev-vdW-DF2's formation energies haven't been checked against measurements."], "members": [{"member": "BaTiO3 (P4mm)", "note": "The charge in mid-gap is +1 in r²SCAN, 0 in HSE06, +1 in rev-vdW-DF2. HSE06's value rests on elemental Co, and a hybrid is poorly suited to a magnetic metal. The host is probably unstable at 0 K. It has no larger supercell.", "r²SCAN": 5.43, "HSE06": 4.33, "rev-vdW-DF2": 6.02}, {"member": "BaTiO3 (R3m)", "note": "The charge in mid-gap is +1 in r²SCAN, 0 in HSE06, +1 in rev-vdW-DF2. HSE06's value rests on elemental Co, and a hybrid is poorly suited to a magnetic metal. It has no larger supercell. It was also given starting structures that our other runs suggested, which other members may have lacked.", "r²SCAN": 5.87, "HSE06": 4.74, "rev-vdW-DF2": 6.41}], "agreement": {"margin": 0.1, "all methods": {"on_each_member's_sign": {"agree": 2, "disagree": 0}, "on_each_pair's_order": {"agree": 1, "disagree": 0}}, "HSE06 against r²SCAN": {"on_each_member's_sign": {"agree": 2, "disagree": 0}, "on_each_pair's_order": {"agree": 1, "disagree": 0}, "mean_difference": -1.11, "mean_absolute_difference_as_percent_of_the_mean_size": 19.7, "mean_absolute_difference_in_changes_between_members_as_percent_of_their_mean_size": 6.8}, "rev-vdW-DF2 against r²SCAN": {"on_each_member's_sign": {"agree": 2, "disagree": 0}, "on_each_pair's_order": {"agree": 1, "disagree": 0}, "mean_difference": 0.565, "mean_absolute_difference_as_percent_of_the_mean_size": 10.0, "mean_absolute_difference_in_changes_between_members_as_percent_of_their_mean_size": 11.4}}}]}